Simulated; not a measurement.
{"formula": "Hf2ZnP", "space_group": "P2_1/m", "property": "electric field gradients and quadrupole couplings", "method": {"name": "r²SCAN", "program": "dft", "known_error": "In our tests on 74 crystals, 83 quadrupole couplings of various elements lay typically 10% from the measured ones, and within 25% four times in five, though small ones can be far off."}, "notes": ["The gradients are for atoms at rest. Vzz is the tensor's principal value of largest size. A coupling is the size of eQVzz/h, for the isotope's tabulated quadrupole moment Q (Stone, IAEA, INDC(NDS)-0833, 2021). A site's number counts its element's sites in the structure's order.", "Spin–orbit coupling is left out, which can move the gradients at and beside Hf. In our tests it moved some heavy elements' by next to nothing, and Bi's in Bi₂Se₃ by over half."], "caution": "Some of these results are doubtful; see the notes after them.", "values": {"sites": {"Hf1": {"Vzz_1e21_V_per_m2": 7.36, "asymmetry": 0.39, "isotope": "177Hf", "quadrupole_coupling_size_MHz": 599, "highest_NQR_line_MHz": 126}, "Hf2": {"Vzz_1e21_V_per_m2": -6.23, "asymmetry": 0.98, "isotope": "177Hf", "quadrupole_coupling_size_MHz": 508, "highest_NQR_line_MHz": 97.6}, "Zn": {"Vzz_1e21_V_per_m2": -4.94, "asymmetry": 0.83, "Vzz_axis": "at 87° to its shortest bond (to P)", "isotope": "67Zn", "quadrupole_coupling_size_MHz": 14.6, "highest_NQR_line_MHz": 3.97}, "P": {"Vzz_1e21_V_per_m2": 2.3, "asymmetry": 0.36}}}, "structure": {"cell": {"a": 5.272, "b": 3.636, "c": 7.502, "beta": 110.19}, "sites": [["Hf", "2e", 0.2035, 0.25, 0.4184], ["Hf", "2e", 0.7318, 0.25, 0.9357], ["Zn", "2e", 0.6217, 0.25, 0.2909], ["P", "2e", 0.1338, 0.25, 0.792]], "relaxed_in": "r²SCAN", "starting_structure": "a calculated one from the Alexandria database"}, "ground_state": {"method": "r²SCAN", "program": "dft", "energy_above_hull_meV_per_atom": 61, "magnetic_order": "none"}, "notes_on_the_results": {"notes": ["At Hf1, Hf2 and P, a coarser mesh of k-points may change the gradient by up to a quarter, or by 0.04 × 10²¹ V/m² where it is small.", "Where the asymmetry is near 1, Vzz's sign and axis say little."]}, "run_times": {"this_property": ["r²SCAN single point with electric field gradients, 2 runs (8 atoms): 56 s (3,024 k-points) and 59 s (1,350 k-points) on 16 vCPUs."]}}